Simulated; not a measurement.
{"formula": "Ta4W2Ga3C3", "space_group": "C2/c", "property": "relaxed structure and formation energy", "method": {"name": "r²SCAN", "program": "dft", "known_error": "On alloys and other crystals with few anions or none in our tests, it missed measured formation enthalpies by 0.05 eV per atom and volumes by 1.5% on average. Its competing phases and elements may have used any of our builds. Put on one zero, their energies agreed within 0.13 meV per atom in nine of ten, but about one magnetic run in fifty ended in another state."}, "notes": ["A learned potential took the relaxation's first steps, and DFT finished it. No distortion of lower symmetry was looked for, except any that an order of spins or orbitals brings, so the crystal may be unstable against one.", "The values with spin–orbit coupling rest on a further run, with no atom moved. All the others leave it out.", "The hull is built from a list of measured and predicted phases of these elements, in the same method. Most of those were relaxed by a learned potential and then loosely by DFT, which in a few left the potential's cell as it was.", "In our tests the cohesive energies of 22 transition metals missed by 0.4 eV per atom on average, and a compound carries its elements' errors in proportion.", "The states at the Fermi level are averaged over about 0.1 eV.", "A label such as Ta1 counts that element's sites, in the structure's order.", "The formation energy is relative to bcc Ta, bcc W, α-Ga and graphite.", "Our list of phases has no other structure of this formula, so none was compared."], "structure": {"cell": {"a": 9.329, "b": 5.39, "c": 13.579, "beta": 103.3}, "sites": [["Ta", "8f", 0.1142, 0.0852, 0.0927], ["Ta", "8f", 0.2201, 0.0823, 0.4074], ["W", "8f", 0.054, 0.4176, 0.915], ["Ga", "4e", 0, 0.8929, 0.25], ["Ga", "8f", 0.1547, 0.4289, 0.2507], ["C", "4c", 0.25, 0.25, 0], ["C", "8f", 0.0849, 0.2451, 0.5]], "relaxed_in": "r²SCAN", "before_relaxation": {"source": "a calculated one from the Open Quantum Materials Database", "space_group": "C2/c", "cell": {"a": 9.369, "b": 5.416, "c": 13.708, "beta": 103.26}, "sites": [["Ta", "8f", 0.114, 0.0849, 0.0921], ["Ta", "8f", 0.2201, 0.0822, 0.408], ["W", "8f", 0.0544, 0.4177, 0.9153], ["Ga", "4e", 0, 0.8909, 0.25], ["Ga", "8f", 0.1553, 0.4266, 0.2505], ["C", "4c", 0.25, 0.25, 0], ["C", "8f", 0.0847, 0.2458, 0.5]]}}, "values": {"formation_energy_eV_per_atom": -0.367, "energy_above_hull_meV_per_atom": 92, "cohesive_energy_eV_per_atom": 6.96, "band_gap_eV": 0.0, "states_at_fermi_level_per_eV_per_atom": 0.36, "unenhanced_sommerfeld_coefficient_mJ_per_K2_per_mol_of_atoms": 0.86, "density_g_per_cm3": 13.36, "volume_Å3_per_atom": 13.84, "magnetic_order": "none", "formation_energy_with_spin_orbit_eV_per_atom": -0.361, "band_gap_with_spin_orbit_eV": 0.0, "states_at_fermi_level_with_spin_orbit_per_eV_per_atom": 0.36, "dimensions_of_bonding": 3, "is_polar": false, "nearest_neighbours_Å": {"W–C": 2.13, "Ta–C": 2.16, "W–Ga": 2.74}, "neighbours": {"Ta1 and Ta2": "3 C at 2.16 to 2.17 Å, 3 Ga at 2.79 to 2.80 Å, 4 W at 2.95 to 3.12 Å and 5 Ta at 3.04 to 3.12 Å", "W": "3 C (1 at 2.13 and 2 at 2.14 Å), 3 Ga (2 at 2.74 and 1 at 2.75 Å), 1 W at 2.86 Å and 8 Ta (2 at 2.95, 2 at 3.09 and 4 at 3.12 Å)", "Ga1 and Ga2": "2 W at 2.74 to 2.75 Å, 4 Ta at 2.79 to 2.80 Å and 6 Ga at 2.88 to 3.23 Å [anticuboctahedron]", "C1": "2 W at 2.13 Å and 4 Ta at 2.17 Å [CW₂Ta₄ octahedron, angles 87 to 93°]", "C2": "2 W at 2.14 Å and 4 Ta (2 at 2.16 and 2 at 2.17 Å) [CW₂Ta₄ octahedron, angles 84 to 93°]"}, "lowest_mixture_of_other_formulas": [{"formula": "Ta4GaC3", "space_group": "P6_3/mmc", "share_of_atoms": 0.667, "formation_energy_eV_per_atom": -0.66, "structure_is_from": "our own calculations"}, {"formula": "WGa4", "space_group": "Im-3m", "share_of_atoms": 0.208, "formation_energy_eV_per_atom": -0.091, "structure_is_by_analogy": true}, {"formula": "W", "share_of_atoms": 0.125}], "energy_above_that_mixture_meV_per_atom": 92}, "notes_on_the_results": {"notes": ["Through its 3 C, each Ta shares edges with 2 Ta and 1 W, and corners with 5 Ta (Ta–C–Ta 91 to 180°) and 4 W. Through its 3 C, W shares edges with 2 Ta and 1 W, and corners with 8 Ta and 1 W (W–C–W 180°). That count leaves out Ga.", "No lower state came from starting with parallel or opposed spins."]}, "run_times": {"relaxation_and_ground_state": ["The learned potential PET-MAD, first guess at the structure, which DFT may not use (24 atoms): 15 s on 4 vCPUs (AMD EPYC).", "r²SCAN single point, 13 runs: from 12 s (24 atoms, 96 k-points, light settings) to 75 s (48 atoms, 60 k-points, spin-polarised, light settings) on 16 vCPUs, summing to 7.5 min.", "r²SCAN relaxation, 2 runs (24 atoms): 40 s (120 k-points, 7 steps) and 75 s (300 k-points, 6 steps) on 16 vCPUs (Intel Xeon).", "r²SCAN single point with band energies (24 atoms, 144 k-points, bands at 215 k-points): 63 s on 16 vCPUs (Intel Xeon).", "r²SCAN single point with density of states (24 atoms, 64 k-points, 512-point k-mesh for the density of states): 31 s on 16 vCPUs (Intel Xeon).", "r²SCAN+SOC single point with density of states (24 atoms, 64 k-points, 512-point k-mesh for the density of states): 1.8 min on 16 vCPUs (Intel Xeon).", "Together these used 3.4 vCPU-hours."]}}